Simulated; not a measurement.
{"property": "XPS core-level shifts at a defect", "host": "monoclinic HfO₂", "formula": "HfO2", "space_group": "P2_1/c", "defect": "Ba on a site of Hf next to Si on a site of Hf", "symbol": "Ba_Hf–Si_Hf(-2)", "charge": -2, "series": ["Core-level shifts of Si in monoclinic HfO₂", "Core-level shifts of Ba in monoclinic HfO₂", "Core-level shifts of the host's atoms around a guest on a site of Hf next to Si on a site of Hf in monoclinic HfO₂"], "method": "Every value is calculated by DFT, and not measured, in the plane-wave PAW program VASP 6.6.1. The cell has 144 sites, on a lattice from r²SCAN in our DFT code, with one mean-value k-point, a cutoff of 410 eV and the PAW files Ba_sv, Hf_sv_GW, O and Si_GW. The start is the lowest state of this charge in an earlier search of many sites, shapes and spins, in r²SCAN and HSE06. Its relaxation is in the meta-GGA r²SCAN, as a closed shell. That state's bonds, charges and core levels are used to choose at most three atoms, within 5.5 Å of the defect. On that structure, r²SCAN, the screened hybrid HSE06 and the GGA PBEsol give each one's binding energy as the difference of two total energies (ΔSCF), without and with a whole core hole. Its electron leaves the cell, the valence electrons relax, and the atoms and the other core electrons are held. The hole has no spin, and there is no spin–orbit coupling. Such an energy holds a constant of the PAW file, so only its shift is given, from a reference in the same supercell. Our own code aligns each cell with the perfect one by its far atoms' core levels, and takes out the potential of a charged defect's images, as Kumagai and Oba's point charges (Phys. Rev. B 89, 195205) in the crystal's calculated static permittivity. Bader charges are from critic2, with the smooth valence density summed in the whole density's basins, so they can differ from all-electron ones. The warm-ups start from neutral atoms' density, which in a charged cell draws a harmless warning from VASP's mixer (BRMIX).", "definitions": "A positive shift is to a higher binding energy. It's that between two peaks of one sample, with one Fermi level, in the limit of few defects. A defect that moves the Fermi level also moves all the peaks together, which isn't counted. A charged defect's own potential is counted, with no screening by free carriers or by a nearby defect of the other sign. The initial-state part is from the Kohn–Sham core level in the ground state, and the screening part is the rest, which is negative where the electrons screen the hole better than at the reference. The final state is the one that an SCF with a closed shell reached, and there are no satellites, widths or intensities. Few atoms lie beside a dilute defect, so a shift doesn't show that its peak could be seen. A small v is a vacancy.", "lab_check": "This method missed its lab check, whose mark was a mean miss of 25%. On 36 shifts of a host's atom with one or two known bonds changed, r²SCAN's mean miss was 0.63 eV, or 56% of the measured shifts' mean size (59% in HSE06 and 52% in PBEsol). Of the 34 that were measured at 0.3 eV or more, it gave 33 the right sign and 1 almost no shift, but it gave the smaller shift of Si–H in silicon the wrong sign. All are lines of O, C, Si, Ge or As, so no metal's line was checked, and none was measured at a lone defect in a bulk crystal. They are of the same bond at a surface, at an interface or in a film, where its strain, screening and charge differ. Our shift was too large in 13 of the 14 where our defect was charged (mostly O–H), and too small in 15 of the 22 where it was neutral. On 6 shifts between two forms of a guest, mostly in heavily doped or implanted samples, r²SCAN's mean miss was 2.55 eV (89%), with every sign right. Most of that miss is from two shifts in SiO₂ between forms of opposite charge, which it made about 2.5 times too large.", "known_error": "In our tests in r²SCAN, a cell about twice as large moved 35 shifts at 16 charged defects by a mean 0.02 eV (1.5% of their mean size) and at most 0.08, and 12 shifts at 6 neutral ones by a mean 0.04 eV (6%) and at most 0.15, at a deep defect in silicon. A cutoff of 600 eV with harder PAW files for the light elements moved 20 shifts by a mean 0.01 eV (0.7%). Like atoms' core levels in the perfect cells differ by up to 0.04 eV, and mostly by under 0.01, so a shift of under 0.1 eV means little. Searching 61 defects again, with three times the random moves, found a lower state at 7 of their 183 stable charges (4%).", "notes": ["In our tests on a few gas molecules, the frozen core of this PAW file for Si made Si 2p shifts about 10% larger than all-electron ΔSCF's in PySCF with bonds to F or Cl, and about 20% with bonds to O."], "lines": [{"line": "Si 2p", "atom": "Si1", "which": "the defect's own Si", "neighbours_in_r²SCAN": "5 O at 1.65 to 1.89 Å", "Bader_charge_in_r²SCAN_e": 3.18, "against": "the line of Si_Hf(0) in the same crystal", "shift_eV": {"r²SCAN": -0.45, "HSE06": -0.46, "PBEsol": -0.45}, "agreement_between_methods": "The three methods agree on the sign. They span 0.01 eV, or 2% of their mean size.", "parts_in_r²SCAN_eV": {"initial_state": -0.32, "screening": -0.13}, "alignment_and_images_included_in_r²SCAN_eV": -0.36, "reference_sites_in_r²SCAN": [{"neighbours": "4 O at 1.64 to 1.73 Å", "Bader_charge_e": 3.15}]}, {"line": "Ba 3d", "atom": "Ba2", "which": "the defect's own Ba", "neighbours_in_r²SCAN": "9 O at 2.38 to 3.36 Å", "Bader_charge_in_r²SCAN_e": 1.57, "against": "the line of Ba_Hf(-2) in the same crystal", "shift_eV": {"r²SCAN": 0.54, "HSE06": 0.55, "PBEsol": 0.51}, "agreement_between_methods": "The three methods agree on the sign. They span 0.04 eV, or 8% of their mean size.", "parts_in_r²SCAN_eV": {"initial_state": 0.53, "screening": 0.01}, "alignment_and_images_included_in_r²SCAN_eV": -0.04, "reference_sites_in_r²SCAN": [{"neighbours": "7 O at 2.36 to 2.61 Å", "Bader_charge_e": 1.56}]}, {"line": "O 1s", "atom": "O3", "which": "the O whose bonds the defect changes most, or one of several such, which is on or near a site of its own, 1.6 Å from the nearest part of the defect", "neighbours_in_r²SCAN": "1 Si at 1.65 Å, 1 Hf at 2.17 Å and 1 Ba at 2.48 Å", "Bader_charge_in_r²SCAN_e": -1.51, "against": "the line of O on the same kind of site in the perfect crystal", "shift_eV": {"r²SCAN": -0.62, "HSE06": -0.64, "PBEsol": -0.61}, "shift_from_the_mean_line_of_all_its_sites_eV": {"r²SCAN": -0.86, "HSE06": -0.9, "PBEsol": -0.85}, "agreement_between_methods": "The three methods agree on the sign. They span 0.03 eV, or 5% of their mean size.", "parts_in_r²SCAN_eV": {"initial_state": -0.95, "screening": 0.33}, "alignment_and_images_included_in_r²SCAN_eV": -0.43, "reference_sites_in_r²SCAN": [{"share": 0.5, "neighbours": "4 Hf at 2.14 to 2.25 Å", "Bader_charge_e": -1.35, "shift_from_the_mean_eV": 0.24}, {"is_this_atom's": true, "share": 0.5, "neighbours": "3 Hf at 2.04 to 2.14 Å", "Bader_charge_e": -1.29, "shift_from_the_mean_eV": -0.24}]}], "structure_in_r²SCAN": {"shape": "One Si lies 0.46 Å from a 7-fold site of Hf, with 5 O at 1.65 to 1.89 Å. One Ba lies 0.52 Å from a 7-fold site of Hf, with 9 O at 2.38 to 3.36 Å. Those two atoms are 3.56 Å apart.", "largest_force_eV_per_Å": 0.04, "triplet_above_the_closed_shell_at_this_structure_and_k_point_eV": 4.4, "nearest_and_most_shifted_atoms": {"columns": "atom, x, y and z (Å from the defect's middle), Bader charge (e), and initial-state shift (eV; Ba 3d, Hf 4f, O 1s and Si 2p) from its own site in the perfect crystal, or for one of the defect's own atoms from its reference", "rows": ["Si1 -1.146 -1.350 0.195 +3.18 -0.32", "Ba2 1.146 1.350 -0.194 +1.57 +0.53", "O3 -0.849 -0.027 -0.738 -1.51 -0.95", "O4 0.325 -2.131 0.364 -1.48 +0.17", "O5 -2.262 -2.360 1.190 -1.48 +0.18", "O6 -1.940 -2.284 -1.207 -1.46 -0.24", "O7 -0.649 -0.397 1.745 -1.42 -0.05", "O8 0.410 3.548 0.356 -1.28 -1.06", "O9 2.403 -0.091 1.274 -1.34 -0.71", "O10 0.634 2.266 -2.493 -1.29 -1.00", "O11 2.791 -0.093 -1.620 -1.33 -0.65", "O12 2.761 2.755 1.419 -1.34 -0.81", "O13 -3.093 0.245 1.140 -1.33 -0.86", "O14 3.191 2.786 -1.450 -1.34 -0.84", "Hf15 1.143 -1.419 2.282 +2.63 -0.23", "O16 -2.903 0.329 -1.890 -1.28 -1.33"]}, "references": {"Ba_Hf(-2)": "One Ba lies on a 7-fold site of Hf, with 7 O at 2.36 to 2.61 Å.", "Si_Hf(0)": "One Si lies 0.52 Å from a 7-fold site of Hf, with 4 O at 1.64 to 1.73 Å."}, "primitive_cell_Å": ["5.1136 0.0000 -0.0068", "0.0000 5.1816 0.0000", "-0.8647 0.0000 5.2237"], "supercell_matrix": [[-1, 2, -1], [1, 2, 1], [2, -1, -1]], "nearest_image_Å": 12.4}, "run_times": ["r²SCAN relaxation in VASP, with core levels and a triplet's single point, 3 runs (144 atoms): 533 to 2,510 s each on 16 vCPUs (AMD EPYC, Intel Xeon).", "r²SCAN relaxation of the perfect cell in VASP, with core levels and Bader charges (144 atoms): 341 s on 16 vCPUs (AMD EPYC).", "r²SCAN single point in VASP, and its Bader charges in critic2, 4 runs (144 atoms): 196 to 325 s each on 16 vCPUs (AMD EPYC, Intel Xeon).", "r²SCAN single points without a core hole and with each, in VASP, from a semilocal warm-up, 4 runs (144 atoms): 379 to 891 s each on 16 vCPUs (AMD EPYC, Intel Xeon).", "HSE06 single point without a core hole, in VASP, from a semilocal warm-up, 4 runs (144 atoms): 1,096 to 2,164 s each on 16 vCPUs (AMD EPYC, Intel Xeon).", "HSE06 single point with a core hole, in VASP, from a semilocal warm-up, 7 runs (144 atoms): 1,254 to 2,597 s each on 16 vCPUs (AMD EPYC, Intel Xeon).", "PBEsol single points without a core hole and with each, in VASP, from a semilocal warm-up, 4 runs (144 atoms): 199 to 549 s each on 16 vCPUs (AMD EPYC, Intel Xeon).", "PBEsol single point without a core hole, in VASP, from a semilocal warm-up (144 atoms): 222 s on 16 vCPUs (AMD EPYC)."]}